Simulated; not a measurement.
{"formula": "BiOI", "space_group": "P4/nmm", "property": "an insulator's quasiparticle gap, as photoemission measures it", "method": {"name": "G₀W₀, starting from the crystal as relaxed in r²SCAN+rVV10", "program": "dft", "settings": {"start": "HSE06"}, "as_run": ["G₀W₀ from HSE06, by the DFT code, on the structure that r²SCAN+rVV10 relaxed in the DFT code, with the screening's full dependence on frequency and without spin–orbit coupling or phonons."], "by_quantity": ["band gap, least direct gap: G₀W₀ from HSE06"], "in_general": "One step of many-body perturbation theory corrects a starting functional's band edges for screened exchange and correlation. Excitons, phonons and spin–orbit coupling, which usually lower absorption edges, are left out. Started from r²SCAN it averaged 0.1 eV above 24 simple solids' measured gaps, and started from HSE06 0.3, scattering by 0.2. From r²SCAN, shallow filled d levels left gaps too narrow, by 1.4 eV in CuCl and 0.5 in ZnO, probably partly because our basis is incomplete. The DFT code calculates the quasiparticle levels. Our own scripts extrapolate them in plane waves and k-points, interpolate the corrections onto the crystal's denser bands, and for heavy atoms may estimate spin–orbit coupling from its effect in r²SCAN."}, "notes": ["G₀W₀ from HSE06, by the DFT code, on the structure that r²SCAN+rVV10 relaxed in the DFT code, with the screening's full dependence on frequency and without spin–orbit coupling or phonons."], "caution": "Some of these results are doubtful; see the notes after them.", "values": {"band_gap_by_G₀W₀_from_HSE06_in_eV": 2.93, "least_direct_gap_by_G₀W₀_from_HSE06_in_eV": 3.21, "excess_of_the_least_direct_gap_over_the_band_gap_by_G₀W₀_from_HSE06_in_eV": 0.28}, "structure": {"origin_choice": 2, "cell": {"a": 3.99, "c": 9.239}, "sites": [["Bi", "2c", 0.25, 0.25, 0.1319], ["O", "2a", 0.75, 0.25, 0], ["I", "2c", 0.25, 0.25, 0.6689]], "relaxed_in": "r²SCAN+rVV10", "starting_structure": "a measured one from the Crystallography Open Database"}, "notes_on_the_results": {"notes": ["Band gap by G₀W₀: 2.93 eV, indirect, from X to Z. The least direct gap is 3.21 eV, at Z. In r²SCAN+rVV10 the valence-band top is at a point near k = (0.42, 0, 0.5), where G₀W₀'s band is too near its own top to tell which is higher. Here k is in the reciprocal axes of the conventional cell.", "In HSE06, G₀W₀'s two edge states lie 2.38 eV apart. With bare exact exchange in place of HSE06's exchange and correlation they would lie 8.0 eV apart, so screening takes back 5.1 eV. The quasiparticles' weights Z are 0.79 at the top and 0.82 at the bottom.", "Convergence: 36 k-points, with the screening and the empty bands cut off at 100 eV, give an unconverged 2.91 eV. Extrapolating the mesh, from 16 and 36 points, changes that by +0.02 eV. Extrapolating the basis, by runs with harder PAW files and cutoffs of up to 260 eV on a coarser mesh, from r²SCAN, and by a remainder that is fitted to higher cutoffs in small cells, changes it by 0.00 eV. An edge lies between the mesh's points, where the correction is interpolated. The numerical error is about ±0.08 eV, mostly from interpolating between the mesh's k-points.", "Spin–orbit coupling narrows r²SCAN's gap by 0.41 eV."], "on_the_method": {"caveats": ["An edge lies between the mesh's points, where the correction is interpolated. The numerical error is about ±0.08 eV, mostly from interpolating between the mesh's k-points."], "uncertainty_of_the_calculation": {"band gap": "0.08 eV"}}}, "run_times": {"this_calculation": ["G₀W₀@HSE06 quasiparticle energies with their ground state, 2 runs (6 atoms, 372 bands, 100 eV screening cutoff): 43 s (16 k-points) and 85 s (36 k-points) on 4 vCPUs (Intel Xeon).", "G₀W₀@r²SCAN quasiparticle energies with their ground state, 4 runs (6 atoms, 4 k-points): from 9 s (372 bands, 100 eV screening cutoff) to 58 s (1,447 bands, 260 eV screening cutoff) on 4 vCPUs (Intel Xeon), summing to 1.7 min.", "r²SCAN+rVV10 single point with band energies (6 atoms, 64 k-points, bands at 9 k-points): 11 s on 4 vCPUs (Intel Xeon).", "r²SCAN single point, 2 runs (6 atoms): 3 s (64 k-points) and 9 s (256 k-points) on 4 vCPUs (AMD EPYC).", "r²SCAN single point with band energies, 4 runs (6 atoms, 64 k-points): from 6 s (bands at 10 k-points) to 10 s (bands at 63 k-points) on 4 vCPUs (AMD EPYC), summing to 30 s.", "r²SCAN+SOC single point with band energies (6 atoms, 64 k-points, with a search for the band edges over many further k-points): 14 s on 16 vCPUs (AMD EPYC).", "Together these used 23 vCPU-minutes."]}}